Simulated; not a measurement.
{"formula": "Ca2ScWO6", "space_group": "P2_1/c", "property": "surface energy and band edges", "of": {"face": "(0 1 0)", "termination": "O, with O at 0.10 Å and Ca at 0.85 Å beneath it as cut"}, "method": {"name": "r²SCAN+U (U = 3 eV on W) on a slab, with HSE06 for the band edges that are marked so", "program": "dft", "known_error": "Magnets with a gap are untested, and on ten faces of other crystals ionisation energies were on average 0.8 eV too low in r²SCAN and 0.4 eV off in HSE06, and up to 1.7 and 1.1 too low. No slab in those tests had a U."}, "notes": ["The slab was started in the crystal's magnetic order, and no other was tried at the face.", "The moments are sizes, for each element's outermost atoms, however deep those lie. Each is within a sphere whose radius is about 0.4 of its atom's shortest bond, so a change in that bond at the face changes the value by that alone.", "The cut breaks 14.0 Ca–O (2.40 to 2.66 Å), 4.7 Sc–O (2.14 Å) and 4.7 W–O (2.01 Å) bonds per nm², for the two new faces together.", "The slab is bare and stoichiometric. A learned potential (PET-OMat) chose its cut and starting positions, from which r²SCAN+U relaxed it, with its middle held. A reconstruction may have been missed.", "The values leave out spin–orbit coupling.", "The remaining notes are on the crystal's structure and ground state.", "The gap in r²SCAN+U may be too narrow, but a U on Mo or W can also open a gap in a crystal that is really a metal.", "The magnetic orders were compared without spin–orbit coupling, which is strong on W, and can change which is lowest.", "r²SCAN+U can choose the wrong magnetic order, or give one to a crystal that really has none.", "A U can give moments to a compound with one d electron that really has none, as it does the metal SrVO₃, and VO₂, whose ions really pair."], "caution": "Some of these results are doubtful; see the notes after them.", "values": {"surface_energy_J_per_m2": 1.39, "ionisation_energy_eV": 4.26, "electron_affinity_eV": 3.22, "ionisation_energy_hse06_eV": 4.06, "electron_affinity_hse06_eV": 3.07, "gap_at_face_eV": 1.04, "tensile_surface_stress_averaged_over_directions_N_per_m": 0.4, "outer_atoms_move_out_from_slab_middle_A": {"O": -0.26}, "moment_within_spheres_of_topmost_atoms_μB": {"W": 0.31}, "their_moment_within_spheres_in_the_crystal_μB": {"W": 0.43}}, "structure": {"cell": {"a": 5.461, "b": 5.633, "c": 9.631, "beta": 125.2}, "sites": [["Ca", "4e", 0.2435, 0.0533, 0.752], ["Sc", "2a", 0, 0, 0], ["W", "2d", 0.5, 0, 0.5], ["O", "4e", 0.1674, 0.1874, 0.4554], ["O", "4e", 0.2552, 0.7044, 0.4486], ["O", "4e", 0.3504, 0.0324, 0.2556]], "relaxed_in": "r²SCAN+U (U = 3 eV on W)", "starting_structure": "a calculated one from the Alexandria database", "slab": {"atoms": 60, "thickness_A": 16.9, "surface_cell": {"a": 5.46, "b": 7.87, "gamma": 89.3}}}, "ground_state": {"method": "r²SCAN+U", "program": "dft", "energy_above_hull_meV_per_atom": 18, "magnetic_order": "ferromagnetic", "kind_of_order_is_decided_in_this_method": false}, "notes_on_the_results": {"notes": ["In HSE06 the crystal and the slab may have their open shells in different states, so its band edges are less sure.", "In the slab's middle, the orbitals that have a U started from the crystal's own filling. Near its faces they went on from a thinner slab's, which had started from that too. The free atoms were slightly shaken. Some or all of the outer W ions ended in another filling than the crystal's. The outer ions' other fillings weren't searched, and one may lie lower.", "Another cut of this face, which the learned potential puts about as low or lower, wasn't calculated to the end or failed a check.", "The remaining notes are on the crystal's structure and ground state.", "The lowest calculated mixture of competing phases rests on the fitted energy of W, with which that metal's compounds are usually off by 0.1 eV for each of its atoms, and seldom by over 0.3. Alloys and other metal-rich compounds of W are left out in r²SCAN+U, and one of them might lower the mixture.", "The magnetic order is undecided, since the lowest states are too close to rank with confidence.", "The gap depends on the order: in r²SCAN+U and on the same k-points, another state, with opposed spins and no net moment, has a gap that is 0.32 eV wider."]}, "run_times": {"this_property": ["The learned potential PET-OMat, first guess at the structure, which DFT may not use (20 atoms): 8 s on 4 vCPUs (AMD EPYC).", "The learned potential PET-OMat, screening and relaxations of candidate slabs, 3 runs (at most 96 atoms): from 1.8 min (1 face) to 5.6 min (14 faces) on 16 vCPUs (AMD EPYC), summing to 9.5 min.", "r²SCAN+U single point, 15 runs (spin-polarised): from 10 s (20 atoms, 60 k-points) to 4.1 min (60 atoms, 30 k-points, cell with vacuum) on 16 vCPUs (Intel Xeon), summing to 17 min.", "r²SCAN+U relaxation in a fixed cell, 10 runs (spin-polarised): from 40 s (20 atoms, 60 k-points, 6 steps) to 5.0 min (40 atoms, 9 k-points, cell with vacuum, 16 steps) on 16 vCPUs (Intel Xeon), summing to 25 min.", "r²SCAN+U single point with band energies, 3 runs (60 atoms, spin-polarised, cell with vacuum): from 3.6 min (12 k-points, bands at 29 k-points) to 4.6 min (30 k-points, bands at 38 k-points) on 16 vCPUs (Intel Xeon), summing to 12 min.", "r²SCAN+U single point with band energies (20 atoms, 36 k-points, bands at 1 k-point, spin-polarised): 45 s on 4 vCPUs (Intel Xeon).", "HSE06 single point with band energies, 2 runs (20 atoms, 36 k-points, bands at 2 k-points, spin-polarised): 83 s to 1.7 min each on 16 vCPUs (Intel Xeon).", "PBEsol+U single point, 2 runs (20 atoms, 12 k-points, spin-polarised): 10 to 12 s each on 4 vCPUs (AMD EPYC).", "PBEsol+U search for the lowest filling of the orbitals (20 atoms, 12 k-points, spin-polarised, light settings): 1.7 min on 4 vCPUs (AMD EPYC).", "HSE06 single point, 3 runs (40 atoms, spin-polarised, cell with vacuum): from 31 min (9 k-points) to 83 min (6 k-points) on 16 vCPUs (Intel Xeon), summing to 2.6 h.", "Together these used 59 vCPU-hours.", "These runs were for 4 cuts of its faces together."]}}